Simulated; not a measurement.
{"formula": "Li6CuCl8", "space_group": "I4/mmm", "property": "altermagnetism and spin splitting", "method": {"name": "r²SCAN+U (U = 3 eV on Cu)", "program": "dft", "known_error": "Its classing of a given order agreed with a second analysis for all 137 antiferromagnets in our tests, so it is as sure as the calculated order and structure."}, "notes": ["The remaining notes are on the crystal's structure and ground state.", "In our tests on five chlorides and bromides, the gap in r²SCAN with a U was up to 1.5 eV too narrow.", "r²SCAN+U can choose the wrong magnetic order, or give one to a crystal that really has none.", "With a U, an order of the d orbitals can distort a crystal far more than it really does."], "values": {"is_altermagnet": false, "largest_spin_moment_within_a_sphere_μB": 0.61}, "structure": {"cell": {"a": 7.135, "c": 10.483}, "sites": [["Li", "4c", 0, 0.5, 0], ["Li", "8f", 0.25, 0.25, 0.25], ["Cu", "2a", 0, 0, 0], ["Cl", "4d", 0, 0.5, 0.25], ["Cl", "4e", 0, 0, 0.2574], ["Cl", "8h", 0.2315, 0.2315, 0]], "relaxed_in": "r²SCAN+U (U = 3 eV on Cu)", "starting_structure": "a calculated one from the Alexandria database"}, "ground_state": {"method": "r²SCAN+U", "program": "dft", "energy_above_hull_meV_per_atom": 10, "magnetic_order": "antiferromagnetic"}, "notes_on_the_results": {"notes": ["In the calculated order, spins are opposed in all of the Cu–Cu pairs at 7.13 Å and in half at 7.27 Å. The real crystal's pattern can be another.", "It isn't an altermagnet, since a translation takes one spin's atoms to the other's, which makes the two spins' bands the same at every k-point. None of the orders that were searched is one.", "The remaining notes are on the crystal's structure and ground state.", "The crystal's relaxation began in space group Fm-3m with 15 atoms in the primitive cell, and didn't keep that symmetry."]}}